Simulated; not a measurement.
{"formula": "K4Eu2UGe4O16", "space_group": "P-1", "property": "Mössbauer parameters", "of": {"nucleus": "151Eu"}, "method": {"name": "r²SCAN", "program": "dft", "known_error": "In our tests its isomer shifts missed 26 measured ones by 1.3 mm/s on average, of a range of 14."}, "notes": ["The parameters are for atoms at rest. Velocities are for the γ ray of 21.54 keV. The coupling is eQVzz, for the ground level's tabulated quadrupole moment Q of +903 mb (Stone, IAEA, INDC(NDS)-0833, 2021).", "The isomer shift is against EuF₃, from the density at the nucleus by a straight line that is fitted to the measured shifts of 26 sites. It spreads the shifts of Eu(II) about half as widely again as they are measured. For Eu(III) it has held only in oxides and a fluoride. Beside Cl and Br, r²SCAN left that ion partly divalent, and its shift 4 mm/s too low. We haven't compared this nucleus's calculated couplings with measured ones.", "Spin–orbit coupling is left out, which can move the gradients at and beside Eu and U. In our tests it moved some heavy elements' by next to nothing, and Bi's in Bi₂Se₃ by over half.", "The gradients are those of the magnetic state, whose order, uneven filling of the orbitals or slight distortion can give a site a gradient or an asymmetry that the structure's symmetry forbids.", "The line was fitted to shifts from −13.6 to +0.8 mm/s, so one outside that range may be further off.", "The remaining notes are on the crystal's structure and ground state.", "r²SCAN puts Eu's filled 4f levels too high, which narrows the gap of a compound of divalent Eu or closes it, and its volume can be 5% too small. It also binds trivalent Eu too weakly, by about 0.6 eV for each Eu atom beyond its usual error, in our test against measurement.", "Beside the open 4f shell of trivalent Ce, Eu or Yb, the gap in r²SCAN usually opens at the 4f levels, and was 4 to 8 times too narrow in our tests on five oxides.", "r²SCAN can choose the wrong magnetic order, or give one to a crystal that really has none."], "caution": "The crystal's structure or ground state is in some doubt; see the notes after the results.", "structure": {"cell": {"a": 6.982, "b": 6.979, "c": 9.936, "alpha": 94.41, "beta": 98.78, "gamma": 110.88}, "sites": [["K", "2i", 0.3325, 0.6917, 0.0348], ["K", "2i", 0.4609, 0.7425, 0.3984], ["Eu", "2i", 0.0216, 0.7724, 0.5997], ["U", "1a", 0, 0, 0], ["Ge", "2i", 0.1245, 0.33, 0.7353], ["Ge", "2i", 0.4645, 0.2605, 0.2639], ["O", "2i", 0.0237, 0.5657, 0.3699], ["O", "2i", 0.0425, 0.2773, 0.8908], ["O", "2i", 0.0697, 0.8604, 0.8585], ["O", "2i", 0.1187, 0.1267, 0.6201], ["O", "2i", 0.3106, 0.3148, 0.3697], ["O", "2i", 0.3314, 0.1096, 0.1032], ["O", "2i", 0.3731, 0.8465, 0.649], ["O", "2i", 0.3928, 0.498, 0.7931]], "relaxed_in": "r²SCAN", "starting_structure": "a measured one from the Crystallography Open Database"}, "values": {"sites": {"Eu": {"isomer_shift_mm_per_s": 1.6, "quadrupole_coupling_mm_per_s": null}}}, "ground_state": {"method": "r²SCAN", "program": "dft", "energy_above_hull_meV_per_atom": 0, "magnetic_order": "ferromagnetic", "kind_of_order_is_decided_in_this_method": false}, "notes_on_the_results": {"notes": ["At Eu the calculation gives a quadrupole coupling eQVzz of +15.74 mm/s, from Vzz = +12.5 at 75° to its shortest bond (to O) and η = 0.14, with Vzz in 10²¹ V/m².", "No quadrupole coupling is given as a value, since the f shell isn't half full, and this calculation can't be relied on for which of its orbitals are filled.", "No hyperfine field is given, since in our tests at Eu and Gd its contact part was 3 to 8 times the whole measured field.", "The remaining notes are on the crystal's structure and ground state.", "Its Eu has a moment of about 6 μB, which marks it as trivalent, or nearly so. The real trivalent ion has no moment in its ground state, since its orbital moment, which is left out here, cancels its spin. r²SCAN also puts its one empty majority-spin 4f level at or just above the Fermi level, which closes any real gap or makes it far too narrow.", "The magnetic order is undecided, since the lowest states are too close to rank with confidence."]}, "run_times": {"this_property": ["r²SCAN single point with electric field gradients (27 atoms, 112 k-points, spin-polarised): 5.6 min on 16 vCPUs (AMD EPYC)."]}}